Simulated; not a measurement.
{"material": "amorphous SiO₂/largely crystalline HfO₂ with an oxide layer of 50% Ag and 50% Lu, at 10.9×10¹⁴ cations/cm²", "family": "thinner and thicker dipole layers between amorphous silica and largely crystalline hafnia", "design": {"dopant": "Lu", "codopant": "Ag", "share": 50, "cations": 12}, "added_cations_1e14_per_cm2": {"Ag": 5.44, "Lu": 5.44}, "method": "Learned potentials made this structure. NEP89 quenched the two films, and PET-MAD relaxed them, and then, with every mass set to 25 u, melted the middle of the stack at 5000 K, held it at 3200 K for 4.5 ps, cooled it to 1400 K in 9 ps and then to 100 K, and relaxed it. r²SCAN at 500 eV (PAW, Γ point, dipole correction) then relaxed it for up to 12 steps, towards 0.12 eV/Å. Atoms tagged 0 stayed where the potentials put them, and those tagged 2 moved as one body. The undoped stacks' and crystalline oxides' values were calculated beforehand in the DFT code, with the same PAW files. A threshold shift is the vacuum step of a blank, which is the same stack with a layer of HfO₂, less this stack's. The blank's layer has as many cations as this one. What HSE06 adds to the blank is taken from a blank with eight. No cell was tested for whether bonds still join the silica to the hafnia.", "check_against_measurements": "At this dose the method failed its check. With La, Al and Y, mean shifts from the blank were 0.37 V off, where predicting no shift gives 0.29, though the three came out in the measured order. From the stack with no layer, which wasn't the check's zero, they were 0.20 V off. The measured values were interpolated or scaled from other doses, and the other elements and quantities are unchecked at this one. No measured shift was compared for Ag. No measured shift was compared for Lu.", "limits": "There is no silicon channel, gate metal or fixed charge, and the layer was put at the interface by hand. The potentials have no explicit long-range electrostatics. PET-MAD's energies favour large dipoles more than r²SCAN's do, so it probably exaggerates differences between layers. The slab's free faces can set its gap. The melt's height is fixed by an assumed volume for each oxide, which the added thickness mostly repeats.", "note": "This is one small glass. Its step scatters from glass to glass by 0.6 to 1.2 V, depending on the layer, so only the mean of many is a prediction. A state's shares are as the DFT code divides it among the atoms, and another division would give other shares.", "zero_of_the_shifts": "The blank only adds HfO₂ to HfO₂, which should shift nothing, yet its vacuum step lies 0.41 ± 0.05 V from that of the stack with no layer, for an unknown cause. So the zero of these shifts is unsure by about that much, and those from the blank were mostly more negative than the measured ones.", "threshold_shift_of_all_cells_V": {"mean": -1.001, "standard_error": 0.092, "cells": 122, "mean_from_the_stack_with_no_layer": -0.573}, "r2SCAN": {"vacuum_step_hafnia_less_silica_eV": -2.464, "slab_gap_eV": 2.666, "highest_filled_state_shares": {"Si": 0.01, "O": 0.39, "Hf": 0.0, "Lu": 0.02, "Ag": 0.58}, "lowest_empty_state_shares": {"Si": 0.03, "O": 0.41, "Hf": 0.03, "Lu": 0.02, "Ag": 0.5}, "threshold_shift_V": 0.236, "largest_force_left_eV_per_angstrom": 0.083, "dopants": {"Ag": {"effective_coordination_number": 2.87, "oxygen_bond_angstrom": 2.269, "share_of_its_oxygens_on_Si": 0.79, "share_of_its_oxygens_on_Hf": 0.21}, "Lu": {"effective_coordination_number": 5.33, "oxygen_bond_angstrom": 2.216, "share_of_its_oxygens_on_Si": 0.48, "share_of_its_oxygens_on_Hf": 0.56}}, "Si_O_Si_bridges": 39, "oxygens_on_one_Si": 18, "O_O_bonds": 0}, "structure_from_the_learned_potentials": {"cell_angstrom": [10.5, 10.5, 30.0], "elements": "Si O O O O O O Si O Si O O Si O Si Si O O O O O O O Si O Si Si Si O Si O O Si O Si O O O Si Si O O O O O O Si Si O O O O O O Si Si O O O O O Si Si O O O O Si O Si O Si O Hf Hf O Hf Hf Hf O O Hf Hf O O Hf Hf O Hf O O O O O O O Hf O Hf Hf O O O Hf O O O O O O Hf O O Hf O O O Hf O O O Hf O O O Hf O Hf O O O O O O O Hf Hf O Hf Hf O O O O O Lu Ag Lu O O O Ag Ag Ag Lu O Ag O Lu O O Ag O Lu Lu O O O", "tags": "000101010101000101100110101010011100000101101001111000110010110010111110122221212221221211212122211112212211221111111222222112211121212112212111111111111111111111111111", "positions_angstrom": [[4.192, 7.309, 6.378], [10.113, 2.678, 7.054], [5.676, 0.878, 5.256], [6.879, 7.125, 12.14], [7.445, 2.252, 6.761], [1.677, 7.274, 15.145], [2.158, 2.069, 6.532], [3.057, 10.349, 12.838], [2.629, 6.923, 6.15], [0.526, 3.633, 11.65], [1.363, 6.406, 8.478], [2.675, 5.82, 10.856], [7.486, 5.762, 8.712], [6.693, 7.176, 8.599], [5.198, 10.013, 6.075], [8.792, 0.206, 9.891], [8.448, 8.192, 6.511], [7.464, 5.276, 10.256], [7.005, 5.702, 15.612], [10.499, 6.681, 6.111], [5.989, 3.708, 5.388], [3.666, 3.361, 10.321], [2.065, 9.757, 11.674], [3.377, 1.341, 7.328], [10.335, 10.253, 10.274], [1.363, 6.176, 6.85], [5.861, 2.533, 17.65], [5.959, 2.256, 6.138], [9.591, 3.074, 12.271], [1.162, 3.162, 7.214], [6.44, 9.789, 7.096], [0.95, 3.518, 21.136], [1.252, 6.241, 10.13], [7.486, 2.217, 13.533], [8.837, 1.728, 7.358], [5.156, 6.067, 6.018], [8.263, 9.516, 8.914], [6.666, 4.734, 7.758], [5.213, 7.354, 9.216], [8.535, 5.276, 15.828], [4.788, 8.552, 5.472], [7.565, 4.749, 12.77], [4.8, 5.772, 9.49], [4.737, 2.256, 7.238], [7.898, 0.179, 11.256], [1.644, 3.34, 8.769], [6.424, 5.077, 6.164], [8.399, 3.522, 13.336], [7.181, 2.385, 16.75], [5.171, 4.985, 11.824], [9.034, 4.117, 14.74], [8.926, 6.031, 8.029], [8.643, 1.626, 8.966], [3.774, 10.405, 6.744], [6.728, 5.598, 11.694], [0.575, 6.983, 16.324], [4.245, 7.67, 7.975], [7.83, 5.786, 5.663], [5.114, 8.422, 10.355], [1.404, 4.589, 6.527], [4.47, 9.607, 12.977], [0.556, 9.211, 11.351], [8.938, 6.659, 6.518], [8.978, 0.225, 6.746], [0.324, 4.972, 10.716], [2.813, 1.052, 8.825], [0.72, 7.665, 10.737], [2.428, 2.395, 9.795], [1.247, 2.322, 10.94], [4.037, 4.938, 10.622], [10.138, 9.287, 12.68], [8.029, 9.513, 7.304], [4.851, 1.231, 17.548], [9.691, 1.407, 24.318], [4.443, 9.241, 23.217], [0.944, 7.802, 24.741], [6.192, 1.406, 24.318], [0.848, 4.537, 18.731], [9.691, 6.657, 24.316], [6.426, 3.013, 19.148], [2.693, 8.124, 22.924], [7.941, 9.244, 23.22], [2.692, 6.654, 24.314], [4.476, 6.274, 20.928], [0.939, 5.361, 24.683], [0.942, 3.99, 23.215], [9.569, 7.441, 20.753], [7.937, 5.363, 24.69], [2.51, 2.067, 20.818], [7.919, 3.493, 21.166], [7.943, 2.556, 24.744], [8.849, 4.517, 17.233], [6.192, 2.876, 22.928], [4.674, 3.722, 17.559], [7.943, 7.805, 24.744], [4.441, 7.802, 24.742], [7.941, 3.993, 23.218], [6.044, 0.436, 19.727], [4.524, 9.868, 18.782], [6.415, 2.012, 20.895], [0.792, 0.982, 20.372], [2.692, 2.874, 22.923], [4.44, 2.553, 24.742], [2.858, 2.165, 17.35], [7.937, 0.114, 24.692], [9.68, 0.154, 22.733], [1.029, 5.7, 17.175], [4.484, 8.82, 20.996], [0.944, 2.552, 24.742], [2.688, 0.15, 22.732], [2.834, 7.511, 20.651], [9.507, 8.711, 19.231], [3.37, 0.765, 19.705], [4.304, 4.736, 19.514], [2.191, 10.344, 14.261], [2.602, 3.28, 19.126], [9.994, 1.501, 15.079], [0.943, 9.24, 23.216], [9.691, 8.128, 22.929], [6.187, 0.153, 22.732], [0.939, 0.111, 24.685], [4.442, 3.991, 23.215], [2.689, 5.399, 22.731], [8.2, 1.006, 20.701], [4.465, 3.273, 21.038], [6.192, 6.654, 24.317], [6.186, 5.402, 22.73], [6.158, 7.375, 20.572], [2.52, 5.767, 19.501], [0.844, 2.889, 17.25], [4.442, 0.111, 24.688], [10.082, 5.841, 19.646], [6.193, 8.127, 22.929], [2.092, 0.323, 17.272], [9.68, 5.403, 22.731], [9.784, 2.244, 20.825], [7.908, 9.999, 19.347], [9.692, 2.878, 22.929], [2.692, 1.404, 24.315], [9.354, 2.262, 16.868], [4.442, 5.36, 24.687], [2.808, 8.65, 19.029], [6.34, 8.6, 18.914], [0.97, 8.338, 21.065], [9.561, 6.6, 15.706], [0.886, 9.778, 18.825], [1.73, 5.633, 13.908], [8.015, 4.77, 19.315], [7.33, 9.622, 13.874], [9.11, 0.612, 18.037], [7.854, 6.358, 20.776], [5.915, 7.154, 16.866], [5.874, 9.546, 15.364], [5.345, 1.97, 13.188], [2.49, 9.138, 15.958], [1.438, 3.818, 12.978], [5.234, 4.193, 15.177], [9.651, 3.195, 19.13], [6.257, 9.13, 11.939], [3.115, 2.729, 15.505], [0.701, 8.421, 17.083], [8.702, 7.636, 13.689], [3.273, 1.472, 12.716], [8.813, 0.407, 13.361], [1.669, 2.038, 14.228], [4.439, 9.05, 16.862], [7.859, 8.857, 21.128], [6.003, 5.793, 19.041]]}, "structure_after_r2SCAN": {"cell_angstrom": [10.5, 10.5, 30.0], "elements": "Si O O O O O O Si O Si O O Si O Si Si O O O O O O O Si O Si Si Si O Si O O Si O Si O O O Si Si O O O O O O Si Si O O O O O O Si Si O O O O O Si Si O O O O Si O Si O Si O Hf Hf O Hf Hf Hf O O Hf Hf O O Hf Hf O Hf O O O O O O O Hf O Hf Hf O O O Hf O O O O O O Hf O O Hf O O O Hf O O O Hf O O O Hf O Hf O O O O O O O Hf Hf O Hf Hf O O O O O Lu Ag Lu O O O Ag Ag Ag Lu O Ag O Lu O O Ag O Lu Lu O O O", "tags": "000101010101000101100110101010011100000101101001111000110010110010111110122221212221221211212122211112212211221111111222222112211121212112212111111111111111111111111111", "positions_angstrom": [[4.192, 7.309, 6.378], [10.113, 2.678, 7.054], [5.676, 0.878, 5.256], [6.932, 7.073, 12.199], [7.445, 2.252, 6.761], [2.424, 7.114, 14.669], [2.158, 2.069, 6.532], [3.127, 10.262, 12.629], [2.629, 6.923, 6.15], [0.535, 3.55, 11.553], [1.363, 6.406, 8.478], [2.688, 5.811, 10.814], [7.486, 5.762, 8.712], [6.693, 7.176, 8.599], [5.198, 10.013, 6.075], [8.823, 0.204, 9.859], [8.448, 8.192, 6.511], [7.469, 5.274, 10.261], [7.705, 5.62, 15.59], [10.499, 6.681, 6.111], [5.989, 3.708, 5.388], [3.683, 3.362, 10.279], [2.183, 9.634, 11.454], [3.377, 1.341, 7.328], [10.373, 10.238, 10.214], [1.363, 6.176, 6.85], [6.542, 2.263, 17.312], [5.959, 2.256, 6.138], [9.552, 2.988, 11.994], [1.162, 3.162, 7.214], [6.44, 9.789, 7.096], [1.636, 3.168, 20.794], [1.244, 6.198, 10.094], [7.657, 2.141, 13.539], [8.837, 1.728, 7.358], [5.156, 6.067, 6.018], [8.263, 9.516, 8.914], [6.666, 4.734, 7.758], [5.213, 7.354, 9.216], [9.226, 5.155, 15.564], [4.788, 8.552, 5.472], [7.454, 4.598, 12.756], [4.805, 5.762, 9.436], [4.737, 2.256, 7.238], [7.951, 0.167, 11.227], [1.644, 3.34, 8.769], [6.424, 5.077, 6.164], [8.497, 3.452, 13.167], [7.927, 2.142, 16.523], [5.143, 5.026, 11.795], [9.421, 4.101, 14.333], [8.926, 6.031, 8.029], [8.643, 1.626, 8.966], [3.774, 10.405, 6.744], [6.725, 5.569, 11.691], [1.326, 6.808, 15.837], [4.245, 7.67, 7.975], [7.83, 5.786, 5.663], [5.144, 8.378, 10.403], [1.404, 4.589, 6.527], [4.404, 9.351, 13.116], [0.632, 9.16, 11.229], [8.938, 6.659, 6.518], [8.978, 0.225, 6.746], [0.347, 4.918, 10.663], [2.813, 1.052, 8.825], [0.686, 7.604, 10.676], [2.454, 2.377, 9.773], [1.274, 2.233, 10.889], [4.052, 4.929, 10.562], [10.294, 9.229, 12.599], [8.029, 9.513, 7.304], [5.55, 0.964, 17.166], [10.411, 0.966, 23.947], [5.163, 8.799, 22.846], [1.664, 7.36, 24.371], [6.912, 0.964, 23.948], [1.557, 4.314, 18.199], [10.411, 6.215, 23.946], [7.035, 2.74, 18.829], [3.413, 7.683, 22.554], [8.661, 8.802, 22.85], [3.412, 6.212, 23.943], [5.157, 5.938, 20.562], [1.659, 4.92, 24.313], [1.662, 3.549, 22.845], [10.3, 7.078, 20.365], [8.657, 4.922, 24.32], [3.241, 1.807, 20.41], [8.652, 3.118, 20.774], [8.663, 2.114, 24.374], [9.678, 4.3, 16.885], [6.912, 2.435, 22.558], [5.393, 3.462, 17.139], [8.663, 7.364, 24.374], [5.161, 7.361, 24.372], [8.66, 3.552, 22.848], [6.842, 0.128, 19.263], [5.211, 9.528, 18.533], [7.141, 1.644, 20.501], [1.564, 0.677, 19.923], [3.412, 2.432, 22.553], [5.16, 2.111, 24.372], [3.61, 1.94, 16.878], [8.657, -0.327, 24.322], [10.4, -0.287, 22.363], [1.803, 5.542, 16.716], [5.224, 8.457, 20.605], [1.664, 2.111, 24.371], [3.407, -0.292, 22.361], [3.507, 7.18, 20.263], [10.257, 8.343, 18.848], [4.304, 0.518, 19.524], [5.018, 4.436, 19.154], [2.231, 10.378, 14.013], [3.285, 2.984, 18.694], [10.376, 1.411, 14.784], [1.662, 8.799, 22.846], [10.411, 7.687, 22.558], [6.907, -0.288, 22.362], [1.659, -0.33, 24.315], [5.162, 3.55, 22.845], [3.408, 4.958, 22.361], [8.932, 0.648, 20.353], [5.147, 3.014, 20.694], [6.912, 6.212, 23.947], [6.906, 4.961, 22.36], [6.876, 7.0, 20.196], [3.22, 5.479, 19.066], [1.566, 2.669, 16.674], [5.162, -0.33, 24.318], [10.798, 5.496, 19.234], [6.913, 7.686, 22.559], [2.87, 0.104, 16.889], [10.4, 4.962, 22.361], [10.534, 1.89, 20.406], [8.646, 9.623, 19.002], [10.412, 2.437, 22.558], [3.412, 0.963, 23.945], [10.002, 2.0, 16.631], [5.162, 4.919, 24.316], [3.402, 8.465, 18.788], [7.059, 8.26, 18.579], [1.664, 7.863, 20.801], [10.284, 6.426, 15.331], [1.516, 9.559, 18.266], [2.462, 5.548, 13.306], [8.726, 4.446, 18.962], [7.602, 9.594, 13.718], [9.928, 0.267, 17.732], [8.588, 5.994, 20.439], [6.355, 7.018, 16.363], [6.439, 9.604, 15.37], [5.521, 1.869, 13.091], [3.214, 9.014, 15.339], [1.422, 3.73, 12.889], [5.839, 4.231, 14.86], [10.405, 2.857, 18.708], [6.309, 9.092, 11.988], [3.809, 2.494, 15.048], [1.436, 8.256, 16.565], [8.925, 7.528, 13.542], [3.511, 1.32, 12.377], [9.058, 0.407, 13.187], [1.969, 2.047, 14.103], [4.982, 8.727, 16.647], [8.596, 8.488, 20.755], [6.733, 5.454, 18.726]]}, "run_times": ["melt and quench of 2 cells with the learned potential PET-MAD, 64 runs (168 atoms): 2,308 to 5,326 s each on 4 vCPUs (AMD EPYC, Intel Xeon).", "r²SCAN relaxation, 125 runs (168 atoms): 147 to 1,434 s each on 16 vCPUs (AMD EPYC, Intel Xeon).", "HSE06 single point, 4 runs (168 atoms): 546 to 1,213 s each on 16 vCPUs (AMD EPYC, Intel Xeon)."]}